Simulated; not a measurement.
{"defect": "a dangling bond on Ga, backed by two As and one O", "passivant": "SH", "place": "0.4 Å into the In₀.₅Ga₀.₅As from interface 1, the upper cation-terminated (001) face of In₀.₅Ga₀.₅As under Al₂O₃", "stack": "Al₂O₃ on cation-terminated In₀.₅Ga₀.₅As(001)", "series": ["one dangling bond's passivants (at H114, a dangling bond on Ga, backed by two As and one O) in a stack of Al₂O₃ on cation-terminated In₀.₅Ga₀.₅As(001), by the passivant", "SH on the dangling bonds in a stack of Al₂O₃ on cation-terminated In₀.₅Ga₀.₅As(001)"], "model": "The clean cell has 262 atoms and is 11.8 × 11.7 Å in the plane. It repeats 19 Å of In₀.₅Ga₀.₅As and 13 Å of amorphous Al₂O₃, with no vacuum. The cell is a periodic stack of 19 Å of In₀.₅Ga₀.₅As(001), at its own r²SCAN lattice in the plane, and 13 Å of amorphous Al₂O₃, of about 3.2 g/cm³. The alloy is ordered, with In and Ga in alternate planes that are normal to the interface. The channel's two faces have 19 In–O, 14 Ga–O and 2 Ga–H bonds. The film has just enough oxygen to close every shell. The learned potentials NEP89 and PET-MAD melted the film and cooled it over about 140 ps, with restraints that kept the faces' chosen bonds, the layers and a small dipole, and kept it from crystallising. It was chosen from several such quenches for a clean gap and a weak field in the channel, in r²SCAN. r²SCAN made and undid 12 defects in it, to let it settle, and relaxed its atoms and its period. A real interface has many local structures, and this is only one model. The disorder of so small a cell leaves a built-in field of about 0.5 V/nm in the film, in HSE06, which shifts its levels with depth.", "method": "Plane-wave PAW DFT in our DFT code, with waves that fade out about a cutoff of 510 eV and end at 561, the one k-point (¼, ¼, ¼) and 0.01 eV of Gaussian smearing. The meta-GGA r²SCAN and the screened hybrid HSE06 each relaxed all the atoms, at a fixed lattice. The learned potential PET-MAD, which knows no charge, relaxed 10 starts of the bare defect and 48 with the passivant, and proposed their forms. Rough neutral single points, and then the relaxed states' orbitals, suggested which charges could be stable with the Fermi level between about -1.6 and 2.5 eV on HSE06's scale below. No charge past ±4 was tried, nor past ±2 in a cell that differs from the clean one only by an O atom or an added H. r²SCAN relaxed the likeliest forms, and any that were built by rule, with the charge +1, 0 or −1 when bare and 0 with the passivant. In each charge that the passivated one held, it also relaxed any new form among the lowest two that another learned potential found from those forms and 32 or more distortions. For the passivated defect that search had two rounds, whose starts and forms are counted together, repeats included. The second had more and other distortions, and handed up to twice as many forms to r²SCAN. HSE06 relaxed the lowest of them, and further starts. Each charge's lowest state was then solved again with a free spin and a search for lower electronic states. A charge counts only if it stays at the defect, and its periodic images are removed by this study's own solution of Komsa and Pasquarello's model for layered dielectrics. The single points are only of the charges that HSE06 holds. So small a cell can't show a shallow level. A layer's band edges are calculated apart, in the same functional on a k-mesh, and lined up by the potential at its inner atoms. They are the bulk material's, and lack a thin layer's confinement, though a monolayer's are those of the lone sheet. A crystal's have r²SCAN's shift from spin–orbit coupling, which nothing else has, and a glass's lie in the tails of its bands. No energy has vibrations or temperature.", "known_errors": "Against 10 measured activation energies of H₂'s reaction with dangling bonds and of the H's loss, with zero-point terms, HSE06 was 0.35 eV off on average (16% of their size). That missed our marks, but beat predicting no change between like cases. The others' mean misses were: HISS 0.36 eV (17%), r²SCAN 0.39 eV (18%). At the Si and Ge of a channel, its barriers counted from H₂ in the gas were on average 0.33 eV too low (21%), and its energies to free an H atom 0.48 eV too high (18%). Some of the measured barriers count from H₂ dissolved in the oxide, which could move that first error by 0.1 eV (6%) either way. Those are all in Si, SiGe, SiC or SiO₂, and no other material's, passivant's or step's energy was checked. r²SCAN's anharmonic X–H stretches were on average 2.6% from 12 measured ones, some of them on free surfaces. That failed our check, as it did no better between like cases than predicting no change. Against 10 measured levels of dangling bonds at Si and SiC under SiO₂, HSE06 was 0.58 eV off on average (28% of the gap). That failed our check, as it did no better between like cases than predicting no change. On Si its +1/0 levels were on average 0.31 eV too low (28%), and its 0/−1 levels 0.13 eV too high (12%). On SiC those of a C adatom over a second-layer C, which may not be the measured centre, were 2.01 eV too high (62%). Against 46 measured levels of main-group defects in bulk crystals, placed in the middle of such stacks' channels, HSE06 gave a value for 43, and was 0.13 eV off on average (7% of the gap). That missed our marks, but beat predicting no change between like cases. Against 24 measured levels of transition metals placed likewise, HSE06 was 0.18 eV off on average (13% of the gap). That passed our check. Against 9 measured levels in insulators, which are less surely assigned, HSE06 gave a value for 7, and was 0.54 eV off on average (8% of the insulator's calculated gap), mostly too low. That missed our marks, but beat predicting no change between like cases. Against 36 measured valence offsets at insulators, HSE06 was 0.73 eV off on average (36% of their size), mostly too low. That missed our marks, but beat predicting no change between like cases. HSE06's isotropic hyperfine couplings were a median of 22% from 9 measured ones. That missed our marks, but beat predicting no change between like cases. This stack's HSE06 barrier for holes from In₀.₅Ga₀.₅As into amorphous Al₂O₃, as a mean over its interfaces, is 0.50 eV (19%) under one laboratory's measurement. This stack's HSE06 barrier for electrons from the valence edge of In₀.₅Ga₀.₅As into amorphous Al₂O₃, as a mean over its interfaces, is 0.08 eV (2%) under the median of 2 laboratories' measurements. A 4×4 k-mesh moved r²SCAN's formation energies of seven defects by up to 0.03 eV (about 1%) in a stack on Si that is 12 Å wide, and a Si vacancy's by 0.18 eV (about 5%) in one of 11 Å. The search for forms had one round unless the method says two, and it can miss a lower one, above all in a glass. After one round, a harder search put some charge over 0.1 eV lower in r²SCAN in 18 of 70 random defects, by 0.55 eV on average (19% of those formation energies) and up to 1.3. After two, a third round did so in 8 of 50 others, by 0.47 eV on average (23% of those formation energies) and up to 1.0. A state with fewer than two unpaired electrons had our DFT code's light search for lower electronic states, and its standard one lowered none of 180 such states. In 139 defects, VASP's r²SCAN levels on the same structures differed by 0.02 eV on average (0.8% of the first layer's HSE06 gap). In 73 cases drawn at random, a wider search from another seed found a passivated form over 0.1 eV lower in r²SCAN for 21, by up to 3.44 eV (74% of its binding energy). In 69 cases, VASP's r²SCAN binding energy on the same structures differed by 0.03 eV on average (0.5%).", "notes": ["The stack was built round an H atom at this site, so a larger passivant may have less room than one that was there as the insulator grew.", "In each charge the search preferred forms in which the passivant stays as a cap on that atom. One with other bonds can be lower.", "Bare: At a level outside the gap of In₀.₅Ga₀.₅As, one of the two charges would in time give its carrier to those bands. It stays at the defect here, since this thin cell's gap is wider or its own atoms hold it.", "With the passivant: No other charge was run, as no form had an orbital at the defect that could take one in that range. This cell can't show a shallow level.", "With the passivant: The defect may have further levels in its own layer's wider gap, since a charge whose orbital lies in the bands of In₀.₅Ga₀.₅As can't be kept on it here."], "conventions": "Edges, levels and orbitals count from each functional's own valence edge of In₀.₅Ga₀.₅As, where that layer comes nearest to the bare defect. A built-in field makes that edge vary with depth, which moves any energy that changes the charge. A binding energy is what it takes to remove the passivant, and a reaction energy is negative where passivation gives energy off. A solid element has its r²SCAN structure, a dense k-mesh, and no spin unless it's Cr, Mn, Fe, Co or Ni. An energy at an edge or at mid-gap has the Fermi level there in In₀.₅Ga₀.₅As, and each defect in its lowest held charge. Atoms keep their numbers in the clean stack, added ones follow those, and z runs across the layers. Each near atom is at its periodic image nearest the defect, so a bond may cross the cell's edge. An IAO charge is an atom's charge in our DFT code's intrinsic atomic orbitals.", "band_edges_eV": {"HSE06": {"In₀.₅Ga₀.₅As": {"valence": 0.0, "conduction": 0.52}, "amorphous Al₂O₃": {"valence": -2.36, "conduction": 3.07}}, "HISS": {"In₀.₅Ga₀.₅As": {"valence": 0.0, "conduction": 0.84}, "amorphous Al₂O₃": {"valence": -2.87, "conduction": 3.64}}, "TASK": {"In₀.₅Ga₀.₅As": {"valence": 0.0, "conduction": 0.83}, "amorphous Al₂O₃": {"valence": -1.9, "conduction": 4.22}}, "r²SCAN": {"In₀.₅Ga₀.₅As": {"valence": 0.0, "conduction": 0.19}, "amorphous Al₂O₃": {"valence": -1.74, "conduction": 2.63}}, "G₀W₀ from HSE06, in the bulk crystal, on HSE06's scale, with no like correction to the defect's levels": {"known_error": "G₀W₀'s edges aren't shown to be better than the hybrids'. It has no vertex terms or vibrations, its gap of Si is 1.41 eV, or 26% over the 1.12 measured at room temperature, and a start from r²SCAN made seven crystals' gaps 6 to 15% narrower.", "In₀.₅Ga₀.₅As": {"valence": -0.53, "conduction": 0.14}}}, "binding_energy_eV": {"against a free SH radical": {"with both in charge 0": {"HSE06": 2.98, "HISS": 3.06, "r²SCAN": 3.14}, "at the valence edge": {"HSE06": 2.13, "HISS": 2.06, "r²SCAN": 2.58}, "at mid-gap": {"HSE06": 2.39, "HISS": 2.47, "r²SCAN": 2.68}, "at the conduction edge": {"HSE06": 2.65, "HISS": 2.89, "r²SCAN": 2.77}}}, "reaction_energy_at_mid-gap_eV": {"exchanging atoms with orthorhombic S₈ and H₂ molecules": {"HSE06": -1.04, "HISS": -1.24, "r²SCAN": -1.24}, "from H₂S, giving off 1/2 H₂": {"HSE06": -0.62, "HISS": -0.74, "r²SCAN": -0.96}}, "effect on the gap of In₀.₅Ga₀.₅As": {"bare, it has the charge +1 across the gap, as a fixed charge or an ionised donor; with the passivant, it is neutral across the gap": ["HSE06", "HISS", "r²SCAN"]}, "lowest_held_charges_as_the_Fermi_level_rises_through_that_gap": {"bare": {"HSE06": ["+1"], "HISS": ["+1"], "TASK": ["+1", "0"], "r²SCAN": ["+1"]}, "passivated": {"HSE06": ["0"], "HISS": ["0"], "r²SCAN": ["0"]}}, "charge_transition_levels_eV": {"bare": {"+1/0": {"HSE06": 0.85, "HISS": 1.01, "TASK": 0.64, "r²SCAN": 0.56}, "0/−1": {"HSE06": 0.95, "HISS": 1.18, "TASK": 0.98, "r²SCAN": 0.73}}, "passivated": "No deep level was found."}, "agreement_of_the_functionals": {"spread_of_the_binding_energy_at_mid-gap": "0.29 eV, or 12% of HSE06's binding energy", "all_give_the_reaction_with_the_elements_one_sign": true, "all_give_one_effect_on_the_gap": true}, "bare_at_mid-gap_in_HSE06": [{"charge": "+1", "net_spin_moment_mu_B": 0, "atoms": [{"atom": "Ga102", "bonds_angstrom": {"O108": 1.83, "As94": 2.405, "As93": 2.49}, "bond_angles_degrees": [114.0, 115.5, 127.2], "iao_charge": 0.63, "iao_charge_in_the_clean_stack": 0.43}], "largest_move_of_a_host_atom_angstrom": {"within 5 Å": 0.49, "beyond": 0.04}, "included_correction_for_periodic_images_eV": 0.05}], "passivated_in_HSE06": [{"charge": "0", "net_spin_moment_mu_B": 0, "atoms": [{"atom": "S263", "bonds_angstrom": {"H264": 1.341, "Ga102": 2.328}, "bond_angles_degrees": [94.5], "iao_charge": -0.16}, {"atom": "H264", "bonds_angstrom": {"S263": 1.341}, "iao_charge": 0.11}, {"atom": "Ga102", "bonds_angstrom": {"O108": 1.902, "S263": 2.328, "As94": 2.452, "As93": 2.54}, "bond_angles_degrees": [93.3, 105.1, 109.6, 111.0, 114.5, 122.8], "iao_charge": 0.49, "iao_charge_in_the_clean_stack": 0.43}], "new_bonds_angstrom": {"Ga102–S263": 2.33, "S263–H264": 1.34}, "largest_move_of_a_host_atom_angstrom": {"within 5 Å": 0.19, "beyond": 0.14}, "included_correction_for_periodic_images_eV": 0.0, "near_atoms_angstrom": {"S263": [0.72, 0.26, 0.4], "H264": [-0.32, 1.11, 0.42], "Ga102": [-0.4, -1.37, -0.83], "As93": [-1.64, 0.34, -2.24], "O108": [-1.28, -2.68, 0.23], "O182": [-0.55, -1.18, 2.84], "O115": [-2.98, 1.54, 1.1], "Al147": [1.2, -0.95, 3.21], "In99": [3.02, 1.89, -0.35], "As94": [1.22, -2.62, -2.18], "O231": [2.38, -1.75, 2.11], "Al241": [-1.09, -2.78, 2.06], "In103": [-2.83, 2.24, -0.89], "O111": [3.62, 0.39, 1.13], "As96": [1.21, 3.24, -2.06], "O155": [1.9, 0.65, 3.57], "O184": [2.67, 2.69, 1.8], "O106": [-1.79, 3.91, -0.31], "Al202": [3.25, 1.27, 2.59], "Al170": [-2.88, 2.44, 2.67], "In101": [-3.07, -3.84, -0.4]}}], "hydrogen's_vibrations_in_r²SCAN": {"charge": "0", "stretches_with_only_that_bond's_atoms_moving_per_cm": [{"bond": "S263–H264", "length_angstrom": 1.344, "with_H": {"harmonic": 2663, "anharmonic_fundamental": 2565}, "with_D": {"harmonic": 1912, "anharmonic_fundamental": 1862}}]}, "higher_forms_with_the_passivant": {"charge 0": {"HSE06": [{"eV_higher": 0.05, "net_spin_moment_mu_B": 0, "new_bonds_angstrom": {"In99–O137": 2.17, "Ga102–S263": 2.27, "Al143–O184": 1.82, "S263–H264": 1.35}, "broken_bonds_angstrom": {"As96–In99": 3.83, "In99–O184": 3.2, "O112–Al143": 2.8}}], "r²SCAN": [{"eV_higher": 0.08, "net_spin_moment_mu_B": 0, "new_bonds_angstrom": {"Ga102–S263": 2.3, "S263–H264": 1.35}}, {"eV_higher": 0.13, "net_spin_moment_mu_B": 0, "new_bonds_angstrom": {"In99–O137": 2.2, "Ga102–S263": 2.28, "Al143–O184": 2.02, "S263–H264": 1.35}, "broken_bonds_angstrom": {"As96–In99": 3.75, "In99–O184": 3.0}}, {"eV_higher": 0.2, "net_spin_moment_mu_B": 0, "new_bonds_angstrom": {"Ga102–S263": 2.28, "S263–H264": 1.35}}]}}, "run_times": ["r²SCAN relaxation in our DFT code, 12 runs (261 to 263 atoms): 158 to 441 s each on 16 vCPUs (AMD EPYC, Intel Xeon, Intel Xeon 6975P-C).", "search of the defect's forms with the learned potential PET-MAD, 3 runs (261 to 263 atoms): 201 to 388 s each on 16 vCPUs (AMD EPYC).", "r²SCAN single point with a search for lower states in our DFT code, 5 runs (261 to 263 atoms): 114 to 268 s each on 32 vCPUs (AMD EPYC, AMD EPYC 9755).", "r²SCAN rough single points on the proposed forms in our DFT code, 4 runs (261 to 263 atoms): 48 to 239 s each on 16 vCPUs (AMD EPYC, Intel Xeon 6975P-C).", "HSE06 relaxation in our DFT code, 6 runs (261 to 263 atoms): 266 to 934 s each on 32 vCPUs (AMD EPYC, Intel Xeon).", "HSE06 single point with a search for lower states in our DFT code, 4 runs (261 to 262 atoms): 55 to 105 s each on one H200.", "HSE06 relaxation in our DFT code (261 atoms): 43 s on one H200.", "HISS single point with a search for lower states in our DFT code, 3 runs (261 atoms): 72 to 185 s each on one H200.", "HISS single point with a search for lower states in our DFT code, 2 runs (262 to 263 atoms): 74 s each on one H100.", "TASK single point with a search for lower states in our DFT code, 4 runs (261 to 262 atoms): 114 to 194 s each on 32 vCPUs (AMD EPYC).", "relaxations with a learned potential, and not DFT, 2 runs (263 atoms): 9 to 16 s each on one shared H100.", "HSE06 single point with a search for lower states in our DFT code (263 atoms): 958 s on 60 vCPUs (AMD EPYC).", "r²SCAN displacements of hydrogen in our DFT code (263 atoms): 329 s on 16 vCPUs (AMD EPYC)."]}